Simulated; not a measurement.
{"formula": "Mg4SnS6", "space_group": "Cc", "property": "refractive index and optical absorption", "method": {"name": "r²SCAN by independent particles, moved to HSE06's gap, without excitons, local fields, phonons or spin–orbit coupling", "program": "dft", "known_error": "In our tests on 54 crystals with direct gaps over 1.2 eV, it missed the refractive index measured below the gap by 3% on average, while Abbe numbers were about a quarter too high, and absorption near the edge was often only half the measured."}, "notes": ["The onsets share the error of HSE06's gap. In our tests on 150 semiconductors to which it gave 1 to 4 eV, HSE06 missed the measured gap by 0.3 eV on average, and was up to about 1 eV too narrow in ionic ones.", "The remaining notes are on the crystal's structure and ground state.", "The gap in r²SCAN is typically 20 to 30% too narrow, by our tests."], "values": {"refractive_index_at_long_wavelengths": 2.14, "electronic_permittivity": 4.59, "refractive_index_at_589_nm": 2.23, "refractive_index_at_589_nm_by_polarisation": {"at 21° from a": 2.19, "along b": 2.2, "at 38° from c": 2.3}, "birefringence_at_long_wavelengths": 0.092, "birefringence_at_589_nm": 0.111, "abbe_number": 18, "onset_of_direct_absorption_at_1_per_μm_eV": 3.6, "onset_above_band_gap_eV": 0.17, "onset_of_direct_absorption_at_10_per_μm_eV": 4.11, "direct_absorption_at_589_nm_per_μm": 0, "efficiency_of_an_ideal_solar_cell_0.5_μm_thick_by_direct_absorption_percent": 1.0}, "structure": {"cell": {"a": 11.871, "b": 7.165, "c": 12.551, "beta": 107.29}, "sites": [["Mg", "4a", 0, 0.0427, 0], ["Mg", "4a", 0.1518, 0.3853, 0.5373], ["Mg", "4a", 0.1878, 0.1742, 0.8363], ["Mg", "4a", 0.3432, 0.2374, 0.1817], ["Sn", "4a", 0.4273, 0.2707, 0.7585], ["S", "4a", 0.0393, 0.2149, 0.6472], ["S", "4a", 0.115, 0.1542, 0.3804], ["S", "4a", 0.1665, 0.2759, 0.0194], ["S", "4a", 0.3131, 0.4936, 0.3158], ["S", "4a", 0.3603, 0.2561, 0.5637], ["S", "4a", 0.3671, 0.0046, 0.3311]], "relaxed_in": "r²SCAN", "starting_structure": "a calculated one from the Alexandria database"}, "ground_state": {"method": "r²SCAN", "program": "dft", "energy_above_hull_meV_per_atom": 109, "magnetic_order": "none"}, "notes_on_the_results": {"notes": ["Every transition is moved up by 0.59 eV, which makes the least direct gap 3.45 eV, as in HSE06. That is also its band gap, to within 0.02 eV.", "The transition across r²SCAN's least direct gap, at Γ, is allowed: its Kane energy 2|p|²/m is 1.19 eV, as a mean over polarisations.", "Some polarisation reaches 1 per μm at 3.47 eV, and at 3.72 eV all of them do, a spread of 0.25 eV. The first polarisation lies along b and the last perpendicular to the ab plane, 90° apart.", "Up to 10 eV, the mean ε₂, smoothed by 0.1 eV, has a peak of 8.3 at 7.4 eV."]}, "run_times": {"this_property": ["HSE06 single point with band energies (22 atoms, 24 k-points, bands at 3 k-points): 34 s on 32 vCPUs (AMD EPYC).", "r²SCAN single point with independent-particle optics (22 atoms, 32 k-points, 185 bands, k·p interpolation between the k-points): 2.3 min on 4 vCPUs (AMD EPYC).", "r²SCAN single point with independent-particle optics (22 atoms, 32 k-points, 1 k-point for the optics, 43 empty bands): 41 s on 4 vCPUs (AMD EPYC).", "Together these used 30 vCPU-minutes."]}}